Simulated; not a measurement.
{"formula": "Ag5Ga", "space_group": "C2/m", "property": "optical response and colour of a metal", "method": {"name": "r²SCAN", "program": "dft", "known_error": "In our tests on 21 metals, its reflectance near 633 nm missed the measured one by 4 percentage points in the median, but by 19 to 28 in copper, TiN and AuAl₂, and in an earlier test by 38 in VN."}, "notes": ["The spectrum is that of independent particles, without local fields or spin–orbit coupling. The free electrons' damping isn't calculated, but taken as 0.1 eV. The transitions between bands are smeared by 0.1 eV, and their lifetimes, which would smooth peaks and dips, are left out.", "A reflectance is a flat surface's at normal incidence, and the colour is that of its mirror reflection in daylight. They and ε are means over polarisations. The film is free-standing and has that mean ε, and the sunlight is AM1.5G. The sphere is far smaller than the wavelength, and a value for a range is a mean over photon energy.", "r²SCAN puts the filled d bands of Ag too high, so any transitions from them begin too low, in a true metal by some tenths of an eV.", "The lowest plasmon is taken as the first energy at which ε₁ rises through zero with an ε₂ under 2, or under 5 if that zero is sharp."], "values": {"unscreened_plasma_energy_of_free_electrons_eV": 7.72, "least_unscreened_plasma_energy_over_polarisations_eV": 7.56, "polarisation_of_plasmon_and_onset": "none, as they are those of the mean ε", "lowest_plasmon_eV": null, "interband_onset_eV": null, "reflectance_percent": {"450 nm": 74, "550 nm": 78, "633 nm": 81, "650 nm": 82}, "permittivity_at_633_nm": {"ε1": -17, "ε2": 9.1}, "interband_ε2": {"0.5 eV": 82, "0.75 eV": 46, "1 eV": 26, "1.25 eV": 17, "1.5 eV": 9.6, "2 eV": 8.3, "3 eV": 3.6, "5 eV": 3.8}, "plasmonic_quality_−ε1/ε2_at_633_nm": 1.9, "colour_CIELAB": {"L*": 91, "a*": 1, "b*": 3, "C*": 4}, "sunlight_absorbed_by_an_opaque_piece_percent": 17, "daylight_through_a_10_nm_film_percent": 36, "width_of_hyperbolic_range_eV": 0.0, "absorption_of_a_small_sphere_in_water_um2_per_um3": {"400 to 700 nm": 21, "700 to 1350 nm": 1.6}, "mean_interband_ε2_from_800_to_2500_nm": 32}, "structure": {"cell": {"a": 9.139, "b": 4.125, "c": 5.763, "beta": 109.75}, "sites": [["Ag", "2a", 0, 0, 0], ["Ag", "4i", 0.3279, 0, 0.6672], ["Ag", "4i", 0.3403, 0, 0.1731], ["Ga", "2c", 0, 0, 0.5]], "relaxed_in": "r²SCAN", "starting_structure": "a calculated one from the Alexandria database"}, "ground_state": {"method": "r²SCAN", "program": "dft", "energy_above_hull_meV_per_atom": 18, "magnetic_order": "none"}, "notes_on_the_results": {"notes": ["The free electrons' plasma energy is 7.72 eV (7.9 along b, 7.7 at 31° from a and 7.6 at 50° from c). The mean ε₁ first rises through zero at 7.67 eV, but with an ε₂ of 2.2 that is too damped to count as a plasmon. With such a loss a zero counts only if its width is under a fifth of its energy, and this one's width is 6.54 eV. The mean ε has no plasmon up to 23 eV.", "Up to 8 eV, the mean ε₂ of the transitions between bands has a local peak of 5.0 at 4.2 eV. It is already over 1 at 0.3 eV, the lowest energy that is looked at, so no onset is given.", "At 633 nm, depending on the polarisation, the reflectance runs from 78 to 83%, a contrast of 5 points.", "Between 0.5 and 5 eV, a small sphere of it in water absorbs with its most prominent peak at 3.37 eV, where its cross-section for each volume is 110 μm² per μm³ and ε is −3.8 + 2.8i for the polarisation that absorbs most. The sphere's plasmon needs ε₁ near −3.5 and a small ε₂."]}, "run_times": {"this_property": ["r²SCAN single point with independent-particle optics (6 atoms, 576 k-points, 87 bands, k·p interpolation between the k-points): 62 s on 4 vCPUs (AMD EPYC)."]}}